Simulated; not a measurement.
{"material": "amorphous Hf₆₉Sc₁₆Ti₁₅ oxide", "nominal_atomic_percent": {"Hf": 23.63, "O": 65.75, "Sc": 5.48, "Ti": 5.14}, "how_its_cells_were_made": "The learned potential PET-MAD-S 1.6 cooled 6 melts of about 102 atoms (starting temperature 4100 to 4500 K) at 94 to 300 K/ps, with its pressure corrected to DFT's, to 45% of their starting temperature, and then to 300 K in a few ps. VASP, in r²SCAN+rVV10 without spin, then relaxed each glass's atoms and volume at 0 K. Springs kept the hot anions from pairing. So fast a quench leaves more disorder than a real glass has, and the composition may really crystallise or unmix.", "cell": "Number 2 of 6. One cell's values scatter about the glass's.", "atoms_in_the_cell": {"Hf": 24, "O": 67, "Sc": 6, "Ti": 5}, "structure": {"method": "A learned potential's quench, last relaxed in r²SCAN+rVV10 by our DFT code.", "cubic_cell_side_angstrom": 10.708, "positions_angstrom": {"Hf": [[1.75, 4.72, 1.96], [9.52, 3.64, 9.04], [1.12, 0.42, 4.59], [1.75, 8.95, 7.54], [10.25, 7.51, 1.44], [3.96, 2.89, 4.98], [7.3, 5.09, 0.7], [2.65, 9.51, 0.04], [6.38, 2.43, 2.82], [8.9, 0.04, 3.05], [4.85, 1.83, 7.98], [3.94, 0.2, 2.83], [8.3, 6.92, 8.81], [6.6, 1.46, 10.57], [8.88, 2.13, 6.05], [8.54, 5.38, 3.88], [6.59, 4.36, 7.38], [0.94, 1.27, 7.77], [1.12, 6.36, 9.41], [9.69, 2.95, 2.13], [5.08, 7.46, 0.83], [2.88, 4.73, 7.37], [2.15, 2.07, 0.0], [10.05, 7.96, 5.14]], "O": [[3.18, 3.61, 1.04], [2.65, 0.53, 1.21], [5.07, 9.55, 3.95], [6.18, 3.31, 0.76], [9.2, 9.27, 1.74], [3.92, 2.37, 9.78], [3.08, 2.54, 6.99], [2.02, 6.52, 7.63], [10.51, 1.31, 3.09], [5.01, 3.83, 3.49], [10.14, 9.91, 4.51], [1.02, 8.17, 5.97], [8.68, 6.26, 1.88], [6.64, 2.54, 8.8], [3.06, 7.27, 4.38], [0.79, 2.97, 1.22], [3.99, 4.89, 5.74], [5.44, 1.0, 1.63], [9.61, 1.75, 8.12], [8.09, 7.38, 4.27], [2.16, 4.3, 3.94], [10.12, 5.58, 8.73], [3.15, 6.34, 2.04], [0.85, 2.81, 9.22], [7.49, 9.73, 3.98], [8.15, 0.25, 10.2], [0.01, 10.13, 7.98], [7.73, 1.59, 4.34], [6.54, 6.44, 7.65], [6.39, 8.9, 1.6], [10.54, 4.69, 2.84], [5.15, 1.37, 4.15], [1.56, 8.31, 9.47], [7.77, 4.01, 2.61], [8.99, 3.6, 0.27], [5.43, 0.3, 9.42], [8.52, 3.74, 7.19], [2.69, 1.57, 3.95], [3.7, 8.65, 7.37], [5.97, 6.53, 2.49], [8.8, 7.6, 6.83], [9.56, 7.79, 10.2], [7.92, 0.43, 6.65], [0.14, 1.69, 5.87], [8.09, 1.51, 1.8], [1.3, 8.66, 1.26], [0.77, 6.01, 0.68], [5.23, 5.54, 0.17], [9.48, 3.5, 4.58], [1.08, 4.17, 6.53], [5.54, 7.18, 4.78], [7.2, 5.24, 5.46], [7.49, 8.89, 8.81], [2.61, 4.96, 9.57], [5.71, 2.82, 6.31], [4.33, 8.54, 10.0], [10.17, 5.9, 5.1], [7.73, 4.96, 9.34], [2.38, 9.71, 3.77], [2.11, 0.35, 9.36], [4.96, 0.21, 6.84], [6.23, 8.84, 6.35], [3.76, 8.9, 1.78], [4.74, 4.31, 8.35], [7.03, 7.11, 10.58], [1.98, 0.0, 6.42], [0.43, 7.53, 3.31]], "Sc": [[7.87, 9.03, 0.18], [4.39, 5.78, 3.8], [6.39, 0.13, 5.36], [4.16, 8.56, 5.45], [8.78, 10.49, 8.31], [5.41, 9.34, 8.25]], "Ti": [[6.47, 8.3, 3.38], [0.46, 4.38, 4.89], [4.2, 4.21, 10.24], [7.05, 7.18, 6.04], [2.27, 8.02, 2.89]]}}, "density": {"method": "The volume that VASP's r²SCAN+rVV10 gave after the learned potential's quench.", "known_error": "It was 4% from the measured density (root mean square) in 45 oxide glasses and dense films.", "g_per_cm3": 7.93}, "thermal_conductivity": {"method": "Calculated by the harmonic theory of Allen and Feldman, in r²SCAN+rVV10 without spin, by our plane-wave PAW DFT code. That relaxed the cell's atoms again at its volume, to 0.003 eV/Å, and found its force constants by perturbation theory, at 500 eV and Γ. They were interpolated to 4×4×4 wavevectors, with the long-ranged forces of the Born charges. A mode's diffusivity sums its couplings to the others by the heat flux, and we gave that sum's delta function a Gaussian's standard deviation of 1.2 meV, which is four spacings of the lower half of the modes. The modes have Bose–Einstein statistics, and the structure is frozen at every temperature. Anharmonicity, the long free paths of sound waves, any electrons' heat and a film's interfaces are left out.", "known_error": "It usually reads low, and it failed its check on films. For about 55 bulk oxide glasses at room temperature, it gave a median 0.8 of the measured value, and 0.65 to 1.1 for eight in ten. About a quarter of those were measured as diffusivities, which we multiplied by our own heat capacities. For 19 oxide and nitride films the median was 0.8 too, but that range was 0.5 to 1.6, and it predicted the changes between one laboratory's films no better than assuming none. In–Zn and In–Ga–Zn oxides read 0.45 to 0.75, and no oxide of Hf or Zr could be checked. Other temperatures are nearly unchecked, and the cold values can be much lower still, as Si₃N₄'s was at 100 K.", "at_300_k_w_per_m_k": 0.881, "along_x_y_and_z_at_300_k_w_per_m_k": [0.836, 0.893, 0.915], "by_temperature_w_per_m_k": {"100 K": 0.393, "150 K": 0.569, "200 K": 0.707, "250 K": 0.809, "300 K": 0.881, "400 K": 0.972, "500 K": 1.02, "600 K": 1.05}}, "dielectric_response": {"method": "Perturbation theory in r²SCAN+rVV10 by our DFT code, on a shifted 2×2×2 mesh, with the ions' part from the harmonic modes at Γ. One soft mode can dominate that part in a cell.", "known_error": "These weren't themselves checked against measurements. In 356 oxide cells both constants were a median 2% above those of a method in VASP, whose static constant erred by about 25% against measured oxides. That one was 1.6 to 1.8 times too high for five of nine films with much La or Zr, and only 0.4 to 0.6 of the four highest measured constants, those of Nb₂O₅, SrTa₂O₆, LaLuO₃ and a bismuth borate.", "electronic_dielectric_constant": 4.54, "static_dielectric_constant": 20.1, "mean_born_charges_e": {"Hf": 5.05, "O": -2.51, "Sc": 3.84, "Ti": 4.77}}, "notes_on_the_results": {"remarks": ["2 of the 6 melts showed Bragg peaks at first, and ended amorphous only when cooled again, faster."]}, "run_times": ["r²SCAN+rVV10 relaxation, perturbation theory with a field and Allen–Feldman sums in our DFT code (102 atoms): 803 s on 16 vCPUs (AMD EPYC)."]}